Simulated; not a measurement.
{"formula": "C26H20N6", "space_group": "P-1", "property": "refractive index and optical absorption", "method": {"name": "r²SCAN+rVV10 by independent particles, moved to HSE06's gap, without excitons, local fields, phonons or spin–orbit coupling", "program": "dft", "known_error": "In our tests on three crystals of molecules or rare-gas atoms the refractive index was 6 to 9% too high, partly because their relaxed cells are denser than the measured ones."}, "notes": ["Local fields, which are strong in a molecule or a molecular ion, would lower the index most along its bonds, and can halve the birefringence.", "The onsets rest on HSE06's gap, which is too narrow in such crystals, and leave out excitons, which lower a real edge and so take back much of that error, or reverse it. In our two tests, that gap lay 0.3 and 0.4 eV above the measured edge of absorption.", "Coordinates of k are in the reciprocal axes of the conventional cell."], "caution": "The crystal's structure or ground state is in some doubt; see the notes after the results.", "values": {"refractive_index_at_long_wavelengths": 1.93, "electronic_permittivity": 3.71, "refractive_index_at_589_nm": 1.73, "refractive_index_at_589_nm_by_polarisation": {"at 6° from a": 1.23, "at 56° from c": 1.8, "at 35° from c": 2.06}, "birefringence_at_long_wavelengths": 0.416, "birefringence_at_589_nm": 0.835, "abbe_number": null, "onset_of_direct_absorption_at_1_per_μm_eV": 1.74, "onset_above_band_gap_eV": 0.03, "onset_of_direct_absorption_at_10_per_μm_eV": 1.94, "direct_absorption_at_589_nm_per_μm": 2.8, "efficiency_of_an_ideal_solar_cell_0.5_μm_thick_by_direct_absorption_percent": 18.2}, "structure": {"cell": {"a": 6.637, "b": 7.791, "c": 10.432, "alpha": 106.09, "beta": 96.74, "gamma": 102.31}, "sites": [["C", "2i", 0.0092, 0.3259, 0.3449], ["C", "2i", 0.0178, 0.5299, 0.702], ["C", "2i", 0.0293, 0.0049, 0.6882], ["C", "2i", 0.0678, 0.9893, 0.5478], ["C", "2i", 0.1266, 0.5668, 0.8326], ["C", "2i", 0.1796, 0.89, 0.8623], ["C", "2i", 0.2086, 0.7498, 0.9131], ["C", "2i", 0.3769, 0.4456, 0.1252], ["C", "2i", 0.4472, 0.5864, 0.2488], ["C", "2i", 0.4474, 0.7656, 0.2509], ["C", "2i", 0.4793, 0.544, 0.3761], ["C", "2i", 0.4872, 0.3658, 0.3778], ["C", "2i", 0.4928, 0.6766, 0.5017], ["H", "2i", 0.0513, 0.6103, 0.3636], ["H", "2i", 0.0969, 0.3451, 0.4441], ["H", "2i", 0.1328, 0.9909, 0.3038], ["H", "2i", 0.1355, 0.1299, 0.7609], ["H", "2i", 0.1482, 0.456, 0.8724], ["H", "2i", 0.2187, 0.9667, 0.5276], ["H", "2i", 0.2385, 0.0356, 0.9193], ["H", "2i", 0.2961, 0.7858, 1.0152], ["H", "2i", 0.4762, 0.2576, 0.2837], ["H", "2i", 0.4871, 0.8162, 0.506], ["N", "2i", 0.071, 0.8504, 0.7355], ["N", "2i", 0.3139, 0.3241, 0.0237], ["N", "2i", 0.449, 0.9187, 0.259]], "relaxed_in": "r²SCAN+rVV10", "starting_structure": "a measured one from the Crystallography Open Database"}, "ground_state": {"method": "r²SCAN+rVV10", "program": "dft", "energy_above_hull_meV_per_atom": 281, "magnetic_order": "none"}, "notes_on_the_results": {"notes": ["Every transition is moved up by 0.61 eV, which makes the least direct gap 1.74 eV, as in HSE06. The band gap in HSE06 is 1.71 eV, and without phonons nothing is absorbed between the two.", "The transition across r²SCAN+rVV10's least direct gap, at a point near k = (0.38, −0.32, 0.07), is weak: its Kane energy 2|p|²/m is 0.07 eV, as a mean over polarisations. The first transition at that point whose mean Kane energy is 1 eV or more lies 1.98 eV higher.", "Some polarisation reaches 1 per μm at 1.74 eV, and at 1.90 eV all of them do, a spread of 0.15 eV. The first polarisation lies at 16° from a and the last at 33° from c, 86° apart.", "Up to 9 eV, the mean ε₂, smoothed by 0.1 eV, has 6 peaks, of which the lowest in energy and the most prominent are 1.4 at 1.9 eV, 4.0 at 3.8 eV, 4.0 at 5.1 eV and 5.4 at 6.1 eV.", "Light of 589 nm lies above the direct gap, so the index there is the real part of a complex one, which we haven't tested and which can change fast with the wavelength. The mean index doesn't rise from 656 nm to 486, where it is 2.13 and 2.06, so it has no Abbe number.", "Sunlight (AM1.5G) offers 22.1 mA/cm² above the band gap of 1.71 eV, of which a film 500 nm thick on a mirror, with no reflection at its front, absorbs 14.1. With only the radiative loss of a perfect absorber with that gap, a film's efficiency would be 18.2%.", "The remaining notes are on the crystal's structure and ground state.", "In our tests on crystals of molecules, so narrow a gap in r²SCAN+rVV10 was typically 25 to 40% narrower than HSE06's, which may itself be too narrow."]}, "run_times": {"this_property": ["HSE06 single point with band energies (52 atoms, 30 k-points, bands at 8 k-points): 29 s on 32 vCPUs (AMD EPYC).", "r²SCAN+rVV10 single point with independent-particle optics (52 atoms, 45 k-points, 200 bands, k·p interpolation between the k-points): 34 s on 16 vCPUs (AMD EPYC).", "r²SCAN+rVV10 single point with independent-particle optics (52 atoms, 45 k-points, 1 k-point for the optics, 62 empty bands): 32 s on 16 vCPUs (AMD EPYC).", "Together these used 33 vCPU-minutes."]}}